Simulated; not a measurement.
{"formula": "Ba3Ho2P4S16", "space_group": "Pbcn", "property": "relaxed structure and ground state", "method": {"name": "r²SCANh", "program": "our DFT code", "in_general": "The crystal is relaxed with density functional theory in our DFT code, a plane-wave PAW code, using r²SCANh, a hybrid of r²SCAN with a tenth of exact exchange, with spin. DFT starts from a learned potential's guess (PET-MAD or PET-OMat) where that lies near the starting structure, and from the starting structure too where the guess goes far. A few collinear magnetic orders are tried wherever a moment survives, and the relaxation keeps the starting symmetry unless such an order lowers it. All this is at 0 K, for perfectly ordered crystals, without zero-point energy, spin–orbit coupling, a Hubbard U or long-range dispersion forces. Here r²SCAN relaxes each crystal first and searches its magnetic orders. r²SCANh then relaxes it again on a coarser k-mesh, and its energy is corrected to the usual mesh by the change that r²SCAN shows between the two. That leaves an error of about 2 meV per atom in an insulator, and up to 20 in a metal. Where both functionals give a crystal no moments and a gap of over 0.15 eV, and r²SCAN shows that the coarser mesh displaces its structure, that is corrected in the same way.", "caveats": ["Holding 4f in the core can leave false steps in formation energy against La and Lu, which keep it in the valence. We haven't measured them in r²SCANh. A frozen 4f shell overstates the lanthanides' contraction. In our r²SCAN tests against measured cells, insulators' volumes were typically 2% too large with Pr or Nd and 1 to 2% too small with Dy to Tm, against 0.5% too large with Y, La or Lu.", "Our PAW files hold the 4f electrons of Ho in the core, as those of a trivalent ion, so its 4f moments and levels are left out unless a method treats that shell by name."]}, "notes": ["Ho is calculated as trivalent, with its 4f electrons held in the core, so their moment and levels are left out. Its PAW file is pslibrary's, regenerated by Quantum ESPRESSO 7.5's atomic code with an added f projector that was set by agreement with VASP.", "Holding 4f in the core can leave false steps in formation energy against La and Lu, which keep it in the valence. We haven't measured them in r²SCANh. A frozen 4f shell overstates the lanthanides' contraction. In our r²SCAN tests against measured cells, insulators' volumes were typically 2% too large with Pr or Nd and 1 to 2% too small with Dy to Tm, against 0.5% too large with Y, La or Lu."], "structure": {"cell": {"a": 19.251, "b": 10.331, "c": 12.669}, "sites": [["Ba", "4c", 0, 0.117, 0.25], ["Ba", "8d", 0.2269, 0.21, 0.6084], ["Ho", "8d", 0.0733, 0.3721, 0.8875], ["P", "8d", 0.1022, 0.4954, 0.14], ["P", "8d", 0.131, 0.0642, 0.9513], ["S", "8d", 0.0164, 0.3884, 0.0989], ["S", "8d", 0.0323, 0.121, 0.9151], ["S", "8d", 0.0682, 0.3209, 0.6701], ["S", "8d", 0.1471, 0.0709, 0.1119], ["S", "8d", 0.15, 0.1134, 0.3939], ["S", "8d", 0.1513, 0.4344, 0.2696], ["S", "8d", 0.1667, 0.495, 0.5143], ["S", "8d", 0.1911, 0.2097, 0.8857]], "relaxed_in": "r²SCANh", "starting_structure": "a measured one from the Crystallography Open Database", "before_relaxation": {"space_group": "Pbcn", "cell": {"a": 19.088, "b": 10.248, "c": 12.565}, "sites": [["Ba", "4c", 0, 0.1194, 0.25], ["Ba", "8d", 0.2275, 0.2105, 0.6114], ["Ho", "8d", 0.0733, 0.372, 0.8869], ["P", "8d", 0.1023, 0.4949, 0.1396], ["P", "8d", 0.131, 0.0621, 0.9515], ["S", "8d", 0.0157, 0.3869, 0.0988], ["S", "8d", 0.0315, 0.1194, 0.9145], ["S", "8d", 0.0691, 0.3194, 0.6691], ["S", "8d", 0.1469, 0.0697, 0.113], ["S", "8d", 0.1502, 0.1173, 0.3942], ["S", "8d", 0.1522, 0.4328, 0.2698], ["S", "8d", 0.1677, 0.494, 0.5137], ["S", "8d", 0.1921, 0.2078, 0.8853]]}}, "values": {"volume_Å3_per_atom": 25.2, "density_g_per_cm3": 3.63, "formation_energy_eV_per_atom": -1.412, "band_gap_eV": 3.4, "least_direct_gap_eV": 3.41, "magnetic_order_without_4f_moments": "none"}, "measured": ["The calculation began from the structure of COD 4000673 (Klawitter et al., Chemistry of Materials, 2005, doi:10.1021/cm051860n)."], "notes_on_the_results": {"notes": ["Relaxed Ba₃Ho₂P₄S₁₆: space group Pbcn, 100 atoms in the primitive cell, 25.20 Å³ per atom, 3.63 g/cm³", "Neighbours: Ba1 has 8 S (2 at 3.29, 2 at 3.36 and 4 at 3.41 Å) [distorted BaS₈ cube]. Ba2 has 9 S at 3.25 to 3.58 Å. Ho has 8 S at 2.73 to 3.02 Å. P1 and P2 have 4 S at 2.00 to 2.07 Å. S1 and S3 have 1 P at 2.04 to 2.05 Å, 2 Ho at 2.81 to 3.02 Å and 1 Ba at 3.36 to 3.41 Å. S2 and S6 have 1 P at 2.00 to 2.04 Å, 1 Ho at 2.73 to 2.91 Å and 1 Ba at 3.29 to 3.45 Å. S4 has 1 P at 2.06 Å and 3 Ba (1 at 3.28, 1 at 3.32 and 1 at 3.36 Å). S5 has 1 P at 2.01 Å and 2 Ba at 3.25 and 3.41 Å. S7 and S8 have 1 P at 2.02 to 2.07 Å, 1 Ho at 2.78 to 2.82 Å and 2 Ba at 3.25 to 3.58 Å. The shortest Ba–P distance is 3.90 Å.", "Formation energy: −1.412 eV per atom, from bcc Ba (space group Im-3m), hcp Ho (space group P6_3/mmc, with weak ferromagnetic 5d moments in r²SCANh), black P (space group Cmce; measured enthalpies usually start from red P or else from white P, which lies higher) and orthorhombic S₈ (space group Fddd).", "Magnetism: no moments. Ho's 4f moment is left out, since its 4f electrons are held in the core.", "r²SCAN had relaxed the crystal to 25.23 Å³ per atom.", "Band gap (r²SCANh): 3.40 eV, indirect, from Γ to a point near k = (0.03, 0.27, 0.27). At their nearest, the two edges' k-points lie 0.21 Å⁻¹ apart. The least direct gap is 3.41 eV, at a point near k = (0, 0, 0.18). On this structure r²SCAN's gap is 2.77 eV, and its least direct gap is 2.78 eV. Here k is in the reciprocal axes of the conventional cell."]}, "run_times": {"this_calculation": ["The learned potential PET-OMat, first guess at the structure, which DFT may not use (100 atoms): 23 s on 4 vCPUs (AMD EPYC).", "Our DFT code, r²SCAN single point, 4 runs (100 atoms): from 22 s (2 k-points) to 3.4 min (4 k-points, spin-polarised) on 16 vCPUs, summing to 5.6 min.", "Our DFT code, r²SCAN relaxation (100 atoms, 4 k-points, 7 steps): 45 s on 16 vCPUs (AMD EPYC).", "Our DFT code, r²SCANh relaxation (100 atoms, 2 k-points, 5 steps): 2.6 h on 32 vCPUs (AMD EPYC).", "Our DFT code, r²SCAN single point with band energies, 3 runs (100 atoms, 4 k-points): from 85 s (bands at 20 k-points) to 2.9 min (bands at 36 k-points) on 16 vCPUs (Intel Xeon), summing to 6.8 min.", "Our DFT code, r²SCANh single point with band energies (100 atoms, 2 k-points, bands at 2 k-points): 62 min on 32 vCPUs (AMD EPYC).", "Together these used 120 vCPU-hours."]}}